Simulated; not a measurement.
{"formula": "Ca3USc2P6", "space_group": "C2/m", "property": "electric field gradients and quadrupole couplings", "method": {"name": "r²SCAN", "program": "dft", "known_error": "In our tests on 74 crystals, 83 quadrupole couplings of various elements lay typically 10% from the measured ones, and within 25% four times in five, though small ones can be far off."}, "notes": ["The gradients are for atoms at rest. Vzz is the tensor's principal value of largest size. A coupling is the size of eQVzz/h, for the isotope's tabulated quadrupole moment Q (Stone, IAEA, INDC(NDS)-0833, 2021). A site's number counts its element's sites in the structure's order. The gradients are calculated with harder PAW data than usual, which can change the gradients at elements other than U by about a tenth.", "Spin–orbit coupling is left out, which can move the gradients at and beside U. In our tests it moved some heavy elements' by next to nothing, and Bi's in Bi₂Se₃ by over half.", "The remaining notes are on the crystal's structure and ground state.", "With spin–orbit coupling a gap in r²SCAN is usually too narrow, so it needn't be nearer the real one than the gap without."], "structure": {"cell": {"a": 6.801, "b": 11.773, "c": 6.976, "beta": 108.91}, "sites": [["Ca", "2a", 0, 0, 0], ["Ca", "4g", 0, 0.3317, 0], ["U", "2d", 0, 0.5, 0.5], ["Sc", "4h", 0, 0.1664, 0.5], ["P", "4i", 0.246, 0, 0.7204], ["P", "8j", 0.2378, 0.336, 0.7218]], "relaxed_in": "r²SCAN", "starting_structure": "a calculated one from the Alexandria database"}, "values": {"sites": {"Ca1": {"Vzz_1e21_V_per_m2": -1.05, "asymmetry": 0.38, "isotope": "43Ca", "quadrupole_coupling_size_MHz": 1.04, "highest_NQR_line_MHz": 0.219}, "Ca2": {"Vzz_1e21_V_per_m2": -0.79, "asymmetry": 0.09, "isotope": "43Ca", "quadrupole_coupling_size_MHz": 0.78, "highest_NQR_line_MHz": 0.167}, "U": {"Vzz_1e21_V_per_m2": 4.87, "asymmetry": 0.3, "Vzz_axis": "at 56° to its shortest bond (to P)"}, "Sc": {"Vzz_1e21_V_per_m2": 0.48, "asymmetry": 0.02, "isotope": "45Sc", "quadrupole_coupling_size_MHz": 2.55, "highest_NQR_line_MHz": 0.547}, "P1": {"Vzz_1e21_V_per_m2": -1.38, "asymmetry": 0.3}, "P2": {"Vzz_1e21_V_per_m2": -1.35, "asymmetry": 0.26}}}, "ground_state": {"method": "r²SCAN", "program": "dft", "energy_above_hull_meV_per_atom": 32, "magnetic_order": "none"}, "notes_on_the_results": {"notes": ["The remaining notes are on the crystal's structure and ground state.", "At its size, the gap in r²SCAN is typically 20 to 40% too narrow, by our tests, and can be under half the real one."]}, "run_times": {"this_property": ["r²SCAN single point with electric field gradients (12 atoms, 160 k-points, 800 eV cutoff): 88 s on 4 vCPUs (AMD EPYC)."]}}